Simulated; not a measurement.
{"formula": "KCe2Ag3S6", "space_group": "C2/m", "property": "effective masses", "method": {"name": "r²SCAN+rVV10 without spin–orbit coupling or phonons, as the bare bands' conductivity masses, averaged over each edge's carriers at 300 K", "program": "The DFT code and BoltzTraP2 26.3.1"}, "notes": ["A carrier's mass is the harmonic mean over directions.", "The distance to the next band is the least at one k-point, among the states within 0.1 eV of the edge.", "A density-of-states mass gives the effective density of states at 300 K, and can lie under the conductivity mass where a band isn't parabolic.", "Values are capped at 50 mₑ. A heavier mass is only rough, and the interpolation's noise can make it far too light.", "Coordinates of k are in the reciprocal axes of the conventional cell.", "The remaining notes are on the crystal's structure and ground state.", "r²SCAN leaves the 4f electron of trivalent Ce at the Fermi level, which can make an insulator a metal. A partly filled 4f shell has several states in r²SCAN, and a calculation can end in one that is up to 0.1 eV per atom above the lowest.", "r²SCAN+rVV10 puts Cu's and Ag's filled d levels too high, so such a compound's gap is typically 0.6 to 1.1 eV too narrow, and can close."], "caution": "Some of these results are doubtful; see the notes after them.", "values": {"electron_mass_mₑ": "over 50", "electron_masses_by_direction_mₑ": {"along b": "over 50", "at 2° from c": "over 50", "at 2° from the normal to the bc plane": "over 50"}, "electron_density_of_states_mass_mₑ": 33, "effective_density_of_conduction_states_at_300_K_per_cm3": 4.8e+21, "conduction_bottom_at": "Γ", "distance_to_the_next_conduction_band_eV": 0.0, "hole_mass_mₑ": 1.7, "hole_masses_by_direction_mₑ": {"at 22° from c": 1.3, "along b": 1.8, "at 3° from [101]": 2.2}, "hole_density_of_states_mass_mₑ": 1.7, "effective_density_of_valence_states_at_300_K_per_cm3": 5.5e+19, "valence_top_at": "zone-boundary point k = (1, 0, −0.5)", "distance_to_the_next_valence_band_eV": 0.06}, "structure": {"cell": {"a": 15.776, "b": 4.166, "c": 8.566, "beta": 95.41}, "sites": [["K", "2a", 0, 0, 0], ["Ag", "2c", 0, 0, 0.5], ["Ag", "4i", 0.3401, 0, 0.2291], ["Ce", "4i", 0.3363, 0, 0.6696], ["S", "4i", 0.1659, 0, 0.5498], ["S", "4i", 0.1886, 0, 0.1346], ["S", "4i", 0.4982, 0, 0.2725]], "relaxed_in": "r²SCAN+rVV10", "starting_structure": "a calculated one from the Alexandria database"}, "ground_state": {"method": "r²SCAN+rVV10", "program": "dft", "energy_above_hull_meV_per_atom": 89, "magnetic_order": "none"}, "notes_on_the_results": {"notes": ["Electrons, whose edge lies at Γ: 52 mₑ along b, 130 at 2° from c and 170 at 2° from the normal to the bc plane, with a harmonic mean of 90. Their density-of-states mass, with all bands and valleys, is 33.3 mₑ. At the edge's own wavevector, the next band lies 0.06 eV higher. Among the states within 0.1 eV of the edge, that vertical distance falls to zero.", "HSE06 puts the conduction bottom at zone-boundary point k = (0.5, 0.5, 0), so the electrons' masses may differ from these.", "With spin–orbit coupling the conduction bottom is at a point near k = (0.78, 0.44, 0), so the electrons' masses may differ from these.", "The gap of these bands, 0.60 eV, is well under HSE06's with spin–orbit coupling, 1.22, so their edges may be other states than the real ones, or have other shapes.", "The conduction band may be cerium's 4f, which r²SCAN misplaces.", "The remaining notes are on the crystal's structure and ground state.", "Its Ce comes out tetravalent, with no moment, which is doubtful in a compound without N, O, F or Cl: in our tests Ce was trivalent in all 30 such compounds that had a gap and a measured structure, though most of their formulas ask for that. So the real crystal, if it exists, may have moments on Ce, and then a narrower gap or none, whatever the method's usual error."], "on_the_method": {"known_error": "We have no test on bands as narrow as its electrons', whose masses depend strongly on the functional, and whose real carriers often hop as small polarons."}}, "run_times": {"this_property": ["r²SCAN+rVV10 single point with band energies, 5 runs (12 atoms, 80 k-points): from 6 s (bands at 155 k-points) to 24 s (bands at 320 k-points) on 16 vCPUs, summing to 73 s.", "r²SCAN+rVV10 single point with band energies (12 atoms, 80 k-points, bands at 1 k-point): 27 s on 4 vCPUs (Intel Xeon).", "BoltzTraP2, band interpolation and Boltzmann transport (12 atoms, 17 bands, 460 irreducible k-points): 8 s on 4 vCPUs (AMD EPYC).", "Together these used 22 vCPU-minutes."]}}